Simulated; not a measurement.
{"formula": "LaRuIn", "space_group": "C2/m", "property": "optical response and colour of a metal", "method": {"name": "r²SCAN", "program": "dft", "known_error": "In our tests on 21 metals, its reflectance near 633 nm missed the measured one by 4 percentage points in the median, but by 19 to 28 in copper, TiN and AuAl₂, and in an earlier test by 38 in VN."}, "notes": ["The spectrum is that of independent particles, without local fields or spin–orbit coupling. The free electrons' damping isn't calculated, but taken as 0.1 eV. The transitions between bands are smeared by 0.1 eV, and their lifetimes, which would smooth peaks and dips, are left out.", "A reflectance is a flat surface's at normal incidence, and the colour is that of its mirror reflection in daylight. They and ε are means over polarisations. The film is free-standing and has that mean ε, and the sunlight is AM1.5G. The sphere is far smaller than the wavelength, and a value for a range is a mean over photon energy. The dip is the lowest clear local minimum from 390 to 750 nm, and its place is only rough.", "r²SCAN misplaces the f levels of La, so the transitions from or to them are unreliable.", "The lowest plasmon is taken as the first energy at which ε₁ rises through zero with an ε₂ under 2, or under 5 if that zero is sharp. The strongest peak of energy loss can lie far higher. Over 8 eV ε₁ often grazes zero, so the plasmon can be many eV wide, and another zero could have counted. Its energy hasn't been tested against measurement."], "structure": {"cell": {"a": 12.051, "b": 4.93, "c": 5.038, "beta": 106.7}, "sites": [["La", "4i", 0.1314, 0, 0.3388], ["Ru", "4i", 0.192, 0, 0.8443], ["In", "4i", 0.4148, 0, 0.1878]], "relaxed_in": "r²SCAN", "starting_structure": "a calculated one from the Alexandria database"}, "values": {"unscreened_plasma_energy_of_free_electrons_eV": 2.9, "least_unscreened_plasma_energy_over_polarisations_eV": 1.96, "polarisation_of_plasmon_and_onset": "in the direction in which the crystal conducts best", "lowest_plasmon_eV": 11.41, "interband_onset_eV": null, "reflectance_percent": {"450 nm": 44, "550 nm": 47, "633 nm": 47, "650 nm": 46}, "permittivity_at_633_nm": {"ε1": 4.4, "ε2": 18}, "dip_in_reflectance": {"wavelength_nm": 690, "reflectance_percent": 44}, "interband_ε2": {"0.5 eV": 63, "0.75 eV": 52, "1 eV": 33, "1.25 eV": 23, "1.5 eV": 16, "2 eV": 18, "3 eV": 13, "5 eV": 9.1}, "colour_CIELAB": {"L*": 74, "a*": -1, "b*": 3, "C*": 4}, "sunlight_absorbed_by_an_opaque_piece_percent": 47, "daylight_through_a_10_nm_film_percent": 27, "width_of_hyperbolic_range_eV": 0.0, "absorption_of_a_small_sphere_in_water_um2_per_um3": {"400 to 700 nm": 15, "700 to 1350 nm": 7.4}, "mean_interband_ε2_from_800_to_2500_nm": 36}, "ground_state": {"method": "r²SCAN", "program": "dft", "energy_above_hull_meV_per_atom": 9, "magnetic_order": "none"}, "notes_on_the_results": {"notes": ["The free electrons' plasma energy is 2.90 eV (3.3 along b, 3.3 at 5° from c and 2.0 nearly perpendicular to the bc plane). The plasmon is given for light polarised in the direction in which the crystal conducts best. That polarisation's ε₁ first rises through zero at 1.55 eV, but with an ε₂ of 10 that is too damped to count as a plasmon. The lowest zero that is sharp, or has little loss, is the plasmon at 11.41 eV.", "For light polarised in the direction in which the crystal conducts best, the ε₂ of the transitions between bands is already over 1 at 0.3 eV, the lowest energy that is looked at, so no onset is given. A clear window, in which it stays under 1 just above the plasmon, is looked for only where the plasmon lies under 5 eV.", "At 633 nm, by axis, ε is −0.90 + 25i at 52° from a, 5.6 + 13i along b and 8.3 + 15i at 35° from c. Depending on the polarisation, the reflectance runs from 41 to 58%, a contrast of 17 points.", "The absorption of a small sphere of it in water has no strong, clear peak between 0.5 and 5 eV, but rises to 58 μm² per μm³ by 5 eV. The sphere's plasmon needs ε₁ near −3.5 and a small ε₂.", "From 3.26 eV to 4.38 eV, ε₁ is negative for one polarisation and positive for another, and that is the widest of several such stretches. But to count as hyperbolic it has to be larger in size than ε₂ in both, and no such range is 0.05 eV wide. Within that stretch it comes nearest at 3.68 eV, where ε is −3.6 + 17i nearly perpendicular to the ab plane and 1.9 + 9.6i along b."]}, "run_times": {"this_property": ["r²SCAN single point with independent-particle optics (6 atoms, 420 k-points, 210-point k-mesh for the optics, 116 bands, k·p interpolation between the k-points): 2.1 min on 4 vCPUs (AMD EPYC)."]}}